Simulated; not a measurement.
{"formula": "RbEuSb", "space_group": "P4/nmm", "property": "orbital make-up of the electronic states", "method": {"name": "r²SCAN+rVV10, with Löwdin's projections of the states", "program": "our DFT code", "known_error": "In our tests on 61 crystals, our DFT code and VASP agreed within 0.05 eV on a centre and 1 point on a share nine times in ten, but another choice of orbitals often changes a share by 10 to 60% of itself, and typically moves a centre by 0.1 eV, or by 0.3 for an early metal's d and 0.7 for a metal's p."}, "notes": ["Our DFT code projects the states on free atoms' orbitals, made orthogonal by Löwdin's method, and our own script averages over energy, so counts and shares are approximate.", "A shell's centre is the mean energy of the middle 80% of its filled states, over all its element's atoms, and its marks are the means around their 10% and 90% points. Its count includes its share of the bonds, so a formally empty shell has one too.", "Energies are from the valence-band top, and states are counted down to −12 eV, or −17 for Rb 4p, Eu 5d, Sb 5s and Sb 5p. A shell may have gaps between its marks, so its centre is a mean and needn't be a level. Weight in a distant band can pull a mark far out, and the centre too.", "The shares of the highest filled and the lowest empty state are means over any states that are degenerate with them. Those within 0.3 eV can differ, since a flatter band nearby can outweigh that state.", "The rest of the states lies in shells that aren't named, such as most elements' outer s, or in no orbital, as between the atoms. Most metals' empty p shells aren't projected on, so their neighbours' counts and shares take in part of that weight.", "The d shell of Eu is wide enough to take in part of the neighbours' states, so its weight in the filled states can be too high.", "These states are calculated without spin–orbit coupling, which would split Eu 4f, Rb 4p and Sb 5p, and could mix or swap the make-up of the band edges.", "The remaining notes are on the crystal's structure and ground state.", "r²SCAN can make the volume of a compound of divalent Eu 5% too small.", "r²SCAN puts europium's filled 4f states too high, so the real gap may be much wider than r²SCAN's.", "The ground state's two gaps alone don't show whether spin–orbit coupling has inverted the bands.", "With spin–orbit coupling a gap in r²SCAN+rVV10 is usually too narrow, unless the bands are inverted, so it needn't be nearer the real one than the gap without.", "r²SCAN+rVV10 can choose the wrong magnetic order, or give one to a crystal that really has none."], "caution": "The crystal's structure or ground state is in some doubt; see the notes after the results.", "values": {"filled_shells": {"Rb 4p": {"electrons_per_atom": 6.0, "centre_eV": -12.85, "lower_mark_eV": -12.9, "upper_mark_eV": -12.8}, "Eu 5d": {"electrons_per_atom": 1.4, "centre_eV": null, "lower_mark_eV": null, "upper_mark_eV": -1.2}, "Eu 4f": {"electrons_per_atom": 6.9, "centre_eV": -0.09, "lower_mark_eV": -0.2, "upper_mark_eV": 0.0}, "Sb 5s": {"electrons_per_atom": 1.6, "centre_eV": -8.64, "lower_mark_eV": -8.9, "upper_mark_eV": -8.5}, "Sb 5p": {"electrons_per_atom": 4.2, "centre_eV": -1.76, "lower_mark_eV": -2.6, "upper_mark_eV": -1.3}}, "shares_within_0.3_eV_of_the_valence_band_top_percent": {"Eu 4f": 98, "Eu 5d": 1, "Sb 5p": 1, "the rest": 1}, "shares_within_0.3_eV_of_the_conduction_band_bottom_percent": {"Eu 5d": 78, "Eu 4f": 3, "Sb 5p": 2, "Sb 5s": 1, "the rest": 16}, "shares_of_the_highest_filled_state_percent": {"Eu 4f": 96, "Sb 5p": 2, "Eu 5d": 1}, "shares_of_the_lowest_empty_state_percent": {"Eu 5d": 60, "Sb 5s": 2, "Eu 4f": 2, "Sb 5p": 1, "the rest": 35}, "other_spins_edge_below_the_valence_band_top_eV": 1.08, "other_spins_edge_above_the_conduction_band_bottom_eV": 0.41, "top_and_bottom_have_opposite_spins": false}, "structure": {"origin_choice": 2, "cell": {"a": 5.469, "c": 8.594}, "sites": [["Rb", "2c", 0.25, 0.25, 0.3689], ["Eu", "2a", 0.75, 0.25, 0], ["Sb", "2c", 0.25, 0.25, 0.7952]], "relaxed_in": "r²SCAN+rVV10", "starting_structure": "a calculated one from the Alexandria database"}, "ground_state": {"method": "r²SCAN+rVV10", "program": "our DFT code", "energy_above_hull_meV_per_atom": 20, "magnetic_order": "ferromagnetic", "kind_of_order_is_decided_in_this_method": false}, "notes_on_the_results": {"notes": ["Part of Eu 5d lies far down, among the s bands, which pull its lower mark down to −8.6 eV, and can pull its centre too, which comes out at −2.68 eV, so neither is given as a value.", "The highest energy at which Rb 4p holds most of the states is −12.77 eV, and the next band begins 3.70 eV above that.", "The remaining notes are on the crystal's structure and ground state.", "The magnetic order is undecided, since the lowest states are too close to rank with confidence.", "The gap depends on the order: in r²SCAN+rVV10 and on the same k-points, another state, with opposed spins and no net moment, has a gap that is 0.11 eV wider."]}, "run_times": {"this_property": ["Our DFT code, r²SCAN+rVV10 single point with density of states (6 atoms, 144 k-points, 700-point k-mesh for the density of states, spin-polarised): 45 s on 16 vCPUs (Intel Xeon)."]}}